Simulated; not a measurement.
{"formula": "C7H10N6O8S", "space_group": "P-1", "property": "orbital make-up of the electronic states", "method": {"name": "r²SCAN+rVV10, with Löwdin's projections of the states", "program": "our DFT code", "known_error": "In our tests on 61 crystals, our DFT code and VASP agreed within 0.05 eV on a centre and 1 point on a share nine times in ten, but another choice of orbitals often changes a share by 10 to 60% of itself, and typically moves a centre by 0.1 eV, or by 0.3 for an early metal's d and 0.7 for a metal's p."}, "notes": ["Our DFT code projects the states on free atoms' orbitals, made orthogonal by Löwdin's method, and our own script averages over energy, so counts and shares are approximate.", "A shell's centre is the mean energy of the middle 80% of its filled states, over all its element's atoms, and its marks are the means around their 10% and 90% points. Its count includes its share of the bonds, so a formally empty shell has one too.", "Energies are from the valence-band top, and states are counted down to −12 eV. A shell may have gaps between its marks, so its centre is a mean and needn't be a level. Weight in a distant band can pull a mark far out, and the centre too.", "The shares of the highest filled and the lowest empty state are means over any states that are degenerate with them. Those within 0.3 eV can differ, since a flatter band nearby can outweigh that state.", "The rest of the states lies in shells that aren't named, such as most elements' outer s, or in no orbital, as between the atoms."], "caution": "Some of these results are doubtful; see the notes after them.", "structure": {"cell": {"a": 6.876, "b": 9.791, "c": 9.958, "alpha": 94.56, "beta": 102.69, "gamma": 110.07}, "sites": [["C", "2i", -0.0033, 0.0122, 0.2172], ["C", "2i", 0.0057, 0.2254, 0.7272], ["C", "2i", 0.0736, 0.1403, 0.8179], ["C", "2i", 0.1364, 0.8437, 0.4002], ["C", "2i", 0.1392, 0.0813, 0.3451], ["C", "2i", 0.2241, 0.0031, 0.4461], ["C", "2i", 0.3767, 0.7987, 0.1285], ["H", "2i", 0.0624, 0.9233, 0.853], ["H", "2i", 0.0707, 0.3446, 0.7544], ["H", "2i", 0.2635, 0.5349, 0.0961], ["H", "2i", 0.2435, 0.534, 0.2618], ["H", "2i", 0.3036, 0.5631, 0.6344], ["H", "2i", 0.3475, 0.6199, 0.7923], ["H", "2i", 0.4168, 1.008, 0.1016], ["H", "2i", 0.4657, 0.5196, 0.2247], ["H", "2i", 0.4414, 0.0085, 0.7352], ["H", "2i", 0.4696, 0.2279, 0.6752], ["O", "2i", 0.1639, 0.3041, 0.279], ["O", "2i", 0.1912, 0.6291, 0.4416], ["O", "2i", 0.2556, 0.795, 0.6189], ["O", "2i", 0.2634, 0.1371, 0.0373], ["O", "2i", 0.3026, 0.349, 0.9732], ["O", "2i", 0.2947, 0.3046, 0.4974], ["O", "2i", 0.34, 0.5384, 0.7266], ["O", "2i", 0.3637, 0.0643, 0.5575], ["N", "2i", 0.199, 0.7515, 0.4922], ["N", "2i", 0.2047, 0.2398, 0.3763], ["N", "2i", 0.2225, 0.2134, 0.9508], ["N", "2i", 0.3479, 0.5679, 0.2006], ["N", "2i", 0.4455, 0.7221, 0.2236], ["N", "2i", 0.4647, 0.9446, 0.1662], ["S", "2i", 0.1991, 0.7144, 0.9728]], "relaxed_in": "r²SCAN+rVV10", "starting_structure": "a measured one from the Crystallography Open Database"}, "values": {"filled_shells": {"C 2p": {"electrons_per_atom": 2.3, "centre_eV": -5.45, "lower_mark_eV": -9.2, "upper_mark_eV": -1.4}, "H 1s": {"electrons_per_atom": 0.5, "centre_eV": -7.61, "lower_mark_eV": -10.0, "upper_mark_eV": -4.4}, "O 2p": {"electrons_per_atom": 4.5, "centre_eV": -3.97, "lower_mark_eV": -8.6, "upper_mark_eV": -1.4}, "N 2p": {"electrons_per_atom": 2.8, "centre_eV": -7.37, "lower_mark_eV": -10.1, "upper_mark_eV": -1.8}, "S 3p": {"electrons_per_atom": 4.4, "centre_eV": -1.02, "lower_mark_eV": -4.4, "upper_mark_eV": 0.0}}, "shares_within_0.3_eV_of_the_valence_band_top_percent": {"S 3p": 74, "N 2p": 9, "C 2p": 7, "O 2p": 7, "H 1s": 1, "the rest": 2}, "shares_within_0.3_eV_of_the_conduction_band_bottom_percent": {"O 2p": 43, "C 2p": 27, "N 2p": 27, "the rest": 3}, "shares_of_the_highest_filled_state_percent": {"S 3p": 84, "N 2p": 6, "O 2p": 4, "C 2p": 2, "H 1s": 1, "the rest": 3}, "shares_of_the_lowest_empty_state_percent": {"O 2p": 40, "C 2p": 32, "N 2p": 24, "S 3p": 1, "the rest": 3}}, "ground_state": {"method": "r²SCAN+rVV10", "program": "our DFT code", "energy_above_hull_meV_per_atom": 467, "magnetic_order": "none"}, "notes_on_the_results": {"notes": ["What a shell has below the lowest energy that is counted, as in the 2s bands of N, O and F, is left out, so its count can be short. That limit may run through a band here, so the marks and centres of H 1s and N 2p may depend on it.", "The remaining notes are on the crystal's structure and ground state.", "Its volume ends 7% smaller than in the measured structure from which it began. The calculation leaves out thermal and zero-point expansion.", "In our tests on crystals of molecules, so narrow a gap in r²SCAN+rVV10 was typically 25 to 40% narrower than HSE06's, which may itself be too narrow."]}, "run_times": {"this_property": ["Our DFT code, r²SCAN+rVV10 single point with density of states (64 atoms, 36 k-points, 324-point k-mesh for the density of states): 5.2 min on 16 vCPUs (Intel Xeon)."]}}